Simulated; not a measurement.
{"formula": "Sc4As3P", "space_group": "Cmmm", "property": "relaxed structure and formation energy", "method": {"name": "r²SCAN", "program": "dft", "known_error": "On compounds other than oxides and halides in our tests, it missed measured formation enthalpies by 0.06 eV per atom and volumes by 1.6% on average. Its competing phases and elements may have used one too. Put on one zero, their energies agreed within 0.13 meV per atom in nine of ten, but about one magnetic run in fifty ended in another state."}, "notes": ["A learned potential took the relaxation's first steps, and DFT finished it. No distortion of lower symmetry was looked for, except any that an order of spins or orbitals brings, so the crystal may be unstable against one.", "The hull is built from a list of measured and predicted phases of these elements, in the same method. Most of those were relaxed by a learned potential and then loosely by DFT, which in a few left the potential's cell as it was.", "In our tests the cohesive energies of 22 transition metals missed by 0.4 eV per atom on average, and a compound carries its elements' errors in proportion.", "The states at the Fermi level are averaged over about 0.1 eV.", "A label such as Sc1 counts that element's sites, in the structure's order.", "The formation energy is relative to hcp Sc (ferromagnetic in r²SCAN, unlike the real metal; the moments lower that metal by about 40 meV per Sc atom), black As (not its usual form) and black P (measured enthalpies usually start from red P or else from white P, which lies higher).", "Our list of phases has no other structure of this formula, so none was compared."], "structure": {"cell": {"a": 7.685, "b": 10.874, "c": 3.844}, "sites": [["Sc", "4g", 0.245, 0, 0], ["Sc", "4j", 0, 0.2475, 0.5], ["As", "2c", 0.5, 0, 0.5], ["As", "4e", 0.25, 0.25, 0], ["P", "2d", 0, 0, 0.5]], "relaxed_in": "r²SCAN", "before_relaxation": {"source": "a calculated one from the Alexandria database", "space_group": "Cmmm", "cell": {"a": 7.698, "b": 10.884, "c": 3.849}, "sites": [["Sc", "4g", 0.2442, 0, 0], ["Sc", "4j", 0, 0.2469, 0.5], ["As", "2c", 0.5, 0, 0.5], ["As", "4e", 0.25, 0.25, 0], ["P", "2d", 0, 0, 0.5]]}}, "values": {"formation_energy_eV_per_atom": -1.614, "energy_above_hull_meV_per_atom": 4, "cohesive_energy_eV_per_atom": 5.13, "band_gap_eV": 0.0, "states_at_fermi_level_per_eV_per_atom": 0.11, "unenhanced_sommerfeld_coefficient_mJ_per_K2_per_mol_of_atoms": 0.25, "density_g_per_cm3": 4.5, "volume_Å3_per_atom": 20.08, "magnetic_order": "none", "dimensions_of_bonding": 3, "is_polar": false, "nearest_neighbours_Å": {"Sc–P": 2.69, "Sc–As": 2.72}, "neighbours": {"Sc1": "2 P at 2.69 Å and 4 As (2 at 2.72 and 2 at 2.74 Å) [ScP₂As₄ octahedron]", "Sc2": "1 P at 2.69 Å and 5 As (4 at 2.72 and 1 at 2.75 Å) [ScPAs₅ octahedron]", "As1": "6 Sc (4 at 2.74 and 2 at 2.75 Å)", "As2": "6 Sc at 2.72 Å", "P": "6 Sc at 2.69 Å"}, "shortest_distances_of_other_pairs_Å": {"Sc–Sc": 3.77}, "lowest_mixture_of_other_formulas": [{"formula": "ScAs", "space_group": "Fm-3m", "share_of_atoms": 0.75, "formation_energy_eV_per_atom": -1.593, "structure_is_from": "the Materials Project"}, {"formula": "ScP", "space_group": "Fm-3m", "share_of_atoms": 0.25, "formation_energy_eV_per_atom": -1.693, "structure_is_from": "the Materials Project"}], "energy_above_that_mixture_meV_per_atom": 4}, "notes_on_the_results": {"notes": ["Through its 4 As and 2 P, Sc1 shares edges with 12 Sc, and corners with 6 Sc (Sc–P/As–Sc 180°). Through its 5 As and 1 P, Sc2 shares edges with 12 Sc, and corners with 6 Sc (Sc–P/As–Sc 180°).", "The relaxed crystal is itself among the listed phases, one from Alexandria.", "No lower state came from starting with parallel spins.", "Its electrons could fill whole bands, but these overlap the next by at least 1.16 eV."]}, "run_times": {"relaxation_and_ground_state": ["The learned potential PET-MAD, first guess at the structure, which DFT may not use (8 atoms): 16 s on 4 vCPUs (AMD EPYC).", "r²SCAN single point, 5 runs (8 atoms): from 8 s (224 k-points, spin-polarised, light settings) to 17 s (600 k-points) on 4 vCPUs (AMD EPYC), summing to 61 s.", "r²SCAN relaxation (8 atoms, 240 k-points, 4 steps): 7 s on 16 vCPUs (AMD EPYC).", "r²SCAN single point with band energies (8 atoms, 250 k-points, bands at 246 k-points): 9 s on 16 vCPUs (AMD EPYC).", "Together these used 9.4 vCPU-minutes."]}}